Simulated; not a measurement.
{"material": "amorphous Ta₀.₉La₀.₁O₂.₄ on GaN", "family": "amorphous insulators on GaN and silicon carbide", "design": {"channel": "GaN", "host": "Ta", "guest": "La", "share": 0.1, "nitrogen": 0}, "what": "one cell of amorphous Ta₀.₉La₀.₁O₂.₄", "formula": "La3Ta27O72", "method": "Quenched from the melt with the learned potential PET-MAD, which also gave the vibrations, and relaxed with its cell in r²SCAN (our DFT code). The gap with vibrations is from one snapshot, so its difference from the gap at rest is noisy. A gap is at Γ. It passes over one filled level for every 20 anions, and up to as many empty ones that are spread over fewer than ten atoms. The optical permittivity is from r²SCAN in VASP.", "check_against_measurements": {"summary": "Barriers for holes were compared with 18 photoemission values from three groups, mostly of simple oxides on GaN. A change of insulator within one group's values was 0.63 eV off, against 1.03 eV for predicting no change, but among the metal oxides alone it was hardly better than predicting no change. Barriers for electrons failed the same check (1.6 eV off, no better than no change), and oxynitrides, the interface's own dipole and the other properties are unchecked.", "properties": {"barrier for holes": {"bar": "missed, with an error in a change of 0.63 eV, where 0.5 was allowed and predicting no change gives 1.03", "least_change_taken_as_resolved": "0.65 eV"}}, "failed": {"barrier for electrons": "an error in a change of 1.63 eV, against a bar of 0.50 and 1.60 for predicting no change"}}, "known_limit": "Against 12 measured cases on GaN and SiC, ten of this method's conduction edges were within about 0.8 eV, as often high as low. MgO's was about 3 eV too low, and that of an oxide of Al and Ti 1.5 eV too high. So a change in the barrier for electrons between insulators was no better than predicting none.", "caveats": ["By our own rule, a cell is partly crystallised if its cations' strongest Bragg peak is over half a perfect crystal's. Glassy ones have 0.15 to 0.4 of it, and some lie between.", "The hybrid's gaps of these glasses can miss those of real films by about 2 eV either way. Silica's is 9.9 eV against a measured 8.9 (Afanas'ev and Stesmans, 2000), and MgO's barriers on GaN are 2.3 eV for holes and 0.1 for electrons, against a measured 1.2 and 2.8 (Supardan and colleagues, 2019)."], "quench_ps": 14.1, "partly_crystallised": false, "density_g_cm3": 7.351, "optical_permittivity_zz": 4.303, "gap_ev": {"r2scan": 3.959, "hse06": 5.014, "dielectric_dependent_pbe0": 5.62, "dielectric_dependent_pbe0_with_vibrations": 5.454}, "cations": {"La": {"anions_around": 8.333, "median_bond_angstrom": 2.576}, "Ta": {"anions_around": 5.667, "median_bond_angstrom": 1.958}}, "largest_force_left_ev_angstrom": 0.042, "structure_from_learned_potential": {"lattice_angstrom": [[11.405, 0.0, 0.0], [0.0, 11.405, 0.0], [0.0, 0.0, 11.405]], "sites_fractional": [["O", 0.4771, 0.0249, 0.8949], ["O", 0.2556, 0.9393, 0.2191], ["O", 0.1531, 0.5261, 0.5985], ["O", 0.8315, 0.0545, 0.1356], ["Ta", 0.7326, 0.0098, 0.6053], ["Ta", 0.969, 0.9618, 0.0513], ["O", 0.0881, 0.7568, 0.5265], ["Ta", 0.2171, 0.8441, 0.6047], ["O", 0.7208, 0.2483, 0.1468], ["O", 0.8273, 0.9926, 0.7602], ["Ta", 0.1448, 0.2266, 0.1699], ["O", 0.2287, 0.9583, 0.4773], ["O", 0.9636, 0.0821, 0.925], ["O", 0.1584, 0.3611, 0.0607], ["O", 0.5735, 0.3739, 0.7615], ["Ta", 0.2369, 0.5654, 0.7434], ["Ta", 0.5734, 0.8237, 0.2894], ["Ta", 0.3104, 0.0247, 0.3557], ["O", 0.6995, 0.9298, 0.2872], ["Ta", 0.3372, 0.2969, 0.4358], ["O", 0.3516, 0.8342, 0.9252], ["O", 0.6061, 0.7425, 0.4208], ["O", 0.7653, 0.8425, 0.6136], ["La", 0.7775, 0.7752, 0.8267], ["O", 0.9428, 0.7399, 0.7224], ["O", 0.9669, 0.906, 0.2164], ["O", 0.2514, 0.3662, 0.7347], ["O", 0.4157, 0.1614, 0.7055], ["O", 0.8595, 0.1429, 0.6217], ["O", 0.8728, 0.635, 0.5018], ["O", 0.2127, 0.7257, 0.3251], ["O", 0.0762, 0.0975, 0.1171], ["O", 0.3913, 0.5421, 0.7096], ["Ta", 0.8574, 0.2274, 0.4695], ["O", 0.9731, 0.3291, 0.5382], ["O", 0.2138, 0.7284, 0.7576], ["O", 0.2985, 0.1823, 0.1039], ["O", 0.2596, 0.0636, 0.8994], ["O", 0.4034, 0.2961, 0.8996], ["O", 0.8698, 0.8567, 0.9861], ["O", 0.5962, 0.7076, 0.9679], ["Ta", 0.6908, 0.1066, 0.0523], ["Ta", 0.4322, 0.5001, 0.2505], ["La", 0.4787, 0.6148, 0.5295], ["O", 0.2583, 0.532, 0.9074], ["O", 0.5681, 0.9517, 0.5753], ["O", 0.8142, 0.333, 0.3433], ["Ta", 0.1722, 0.6032, 0.4382], ["O", 0.3467, 0.9215, 0.694], ["Ta", 0.177, 0.5251, 0.0452], ["Ta", 0.2158, 0.912, 0.862], ["O", 0.3121, 0.505, 0.4115], ["O", 0.4613, 0.8393, 0.1298], ["O", 0.8869, 0.3611, 0.0064], ["O", 0.4336, 0.3542, 0.5574], ["O", 0.838, 0.3274, 0.7858], ["O", 0.6443, 0.9455, 0.0272], ["O", 0.4461, 0.9271, 0.3455], ["Ta", 0.5141, 0.859, 0.9634], ["Ta", 0.9106, 0.4729, 0.8856], ["O", 0.5291, 0.1499, 0.0712], ["O", 0.1991, 0.2915, 0.5265], ["O", 0.5515, 0.5061, 0.3678], ["La", 0.749, 0.5211, 0.4023], ["O", 0.0026, 0.3083, 0.2143], ["O", 0.4006, 0.3386, 0.2858], ["O", 0.7439, 0.0872, 0.4521], ["O", 0.1234, 0.9272, 0.7204], ["Ta", 0.299, 0.7766, 0.1969], ["O", 0.8074, 0.5404, 0.7668], ["O", 0.9391, 0.128, 0.3589], ["O", 0.657, 0.5443, 0.5996], ["O", 0.4289, 0.68, 0.2685], ["O", 0.6391, 0.1017, 0.7092], ["O", 0.0452, 0.4577, 0.7791], ["O", 0.9035, 0.9028, 0.4482], ["Ta", 0.7135, 0.4189, 0.6904], ["O", 0.2834, 0.5128, 0.1766], ["O", 0.739, 0.3359, 0.5504], ["Ta", 0.0929, 0.3398, 0.6548], ["O", 0.0388, 0.2144, 0.7404], ["Ta", 0.4138, 0.3214, 0.7274], ["O", 0.779, 0.4982, 0.1847], ["O", 0.7454, 0.1601, 0.9128], ["O", 0.7949, 0.5833, 0.9724], ["O", 0.4006, 0.1443, 0.4391], ["O", 0.0224, 0.5548, 0.9894], ["Ta", 0.3908, 0.1549, 0.9758], ["Ta", 0.6702, 0.6008, 0.0798], ["Ta", 0.8468, 0.3468, 0.1705], ["Ta", 0.8605, 0.9855, 0.3146], ["O", 0.6745, 0.7122, 0.1953], ["Ta", 0.4978, 0.0011, 0.7153], ["O", 0.2149, 0.6995, 0.0837], ["O", 0.307, 0.7182, 0.5463], ["O", 0.5387, 0.504, 0.117], ["O", 0.1069, 0.8897, 0.9795], ["O", 0.2195, 0.176, 0.3172], ["Ta", 0.9176, 0.7704, 0.5668], ["O", 0.5731, 0.8626, 0.7966], ["Ta", 0.8811, 0.1471, 0.8009], ["O", 0.0594, 0.5343, 0.3609]]}, "structure_after_r2scan": {"lattice_angstrom": [[11.587, -0.212, -0.229], [-0.212, 10.725, 0.124], [-0.229, 0.124, 11.743]], "sites_fractional": [["O", 0.478, 0.0283, 0.9043], ["O", 0.2766, 0.9323, 0.2215], ["O", 0.134, 0.5225, 0.6056], ["O", 0.8419, 0.0417, 0.1266], ["Ta", 0.7115, 0.0102, 0.6027], ["Ta", 0.9723, 0.9521, 0.0428], ["O", 0.0845, 0.765, 0.5304], ["Ta", 0.218, 0.8543, 0.6143], ["O", 0.7414, 0.2459, 0.1575], ["O", 0.7988, 0.9818, 0.7641], ["Ta", 0.1611, 0.2305, 0.1706], ["O", 0.2611, 0.949, 0.4791], ["O", 0.9519, 0.0795, 0.9237], ["O", 0.1721, 0.3912, 0.0801], ["O", 0.5815, 0.374, 0.7466], ["Ta", 0.2513, 0.5754, 0.7232], ["Ta", 0.5793, 0.8221, 0.2825], ["Ta", 0.3324, 0.024, 0.3558], ["O", 0.7061, 0.937, 0.2772], ["Ta", 0.3105, 0.3079, 0.4396], ["O", 0.3434, 0.8294, 0.9378], ["O", 0.6186, 0.7356, 0.4129], ["O", 0.77, 0.8474, 0.589], ["La", 0.7711, 0.7673, 0.8237], ["O", 0.9413, 0.7664, 0.7227], ["O", 0.9872, 0.896, 0.2031], ["O", 0.25, 0.3756, 0.7315], ["O", 0.4138, 0.1677, 0.7101], ["O", 0.8507, 0.1367, 0.6233], ["O", 0.8677, 0.6053, 0.5435], ["O", 0.2232, 0.7183, 0.3391], ["O", 0.0862, 0.1022, 0.105], ["O", 0.4076, 0.5421, 0.7118], ["Ta", 0.8488, 0.2272, 0.4713], ["O", 0.9798, 0.3177, 0.5387], ["O", 0.2039, 0.742, 0.7618], ["O", 0.3088, 0.1953, 0.1001], ["O", 0.2673, 0.0737, 0.8992], ["O", 0.4111, 0.3178, 0.8946], ["O", 0.8661, 0.837, 0.988], ["O", 0.5915, 0.6952, 0.9775], ["Ta", 0.6945, 0.1071, 0.0598], ["Ta", 0.4504, 0.4963, 0.2305], ["La", 0.4702, 0.6103, 0.5104], ["O", 0.2539, 0.5528, 0.8886], ["O", 0.5536, 0.9369, 0.597], ["O", 0.831, 0.3439, 0.3443], ["Ta", 0.1462, 0.6069, 0.4471], ["O", 0.3493, 0.9209, 0.7063], ["Ta", 0.1835, 0.554, 0.0261], ["Ta", 0.2158, 0.9139, 0.859], ["O", 0.2632, 0.485, 0.4249], ["O", 0.4597, 0.8192, 0.1386], ["O", 0.9006, 0.3585, 0.0153], ["O", 0.4189, 0.3672, 0.5551], ["O", 0.8249, 0.3212, 0.7879], ["O", 0.6333, 0.9378, 0.0496], ["O", 0.4699, 0.933, 0.345], ["Ta", 0.5083, 0.8504, 0.9718], ["Ta", 0.9112, 0.4671, 0.8844], ["O", 0.5384, 0.1673, 0.0689], ["O", 0.1973, 0.2631, 0.5405], ["O", 0.5542, 0.4846, 0.3575], ["La", 0.7554, 0.5461, 0.3873], ["O", 0.0226, 0.3067, 0.2233], ["O", 0.3543, 0.3637, 0.2723], ["O", 0.7165, 0.1011, 0.463], ["O", 0.1328, 0.951, 0.7109], ["Ta", 0.2991, 0.756, 0.2031], ["O", 0.8117, 0.5493, 0.7641], ["O", 0.9215, 0.1088, 0.3698], ["O", 0.6437, 0.5607, 0.596], ["O", 0.4308, 0.6666, 0.2966], ["O", 0.633, 0.1157, 0.709], ["O", 0.0299, 0.4357, 0.7795], ["O", 0.8923, 0.8437, 0.4082], ["Ta", 0.7158, 0.4333, 0.6765], ["O", 0.337, 0.5805, 0.1242], ["O", 0.7478, 0.3506, 0.5424], ["Ta", 0.0898, 0.3285, 0.6624], ["O", 0.0277, 0.196, 0.7433], ["Ta", 0.4175, 0.3396, 0.726], ["O", 0.8067, 0.5111, 0.1825], ["O", 0.7403, 0.1497, 0.9202], ["O", 0.7879, 0.5688, 0.9649], ["O", 0.4094, 0.1653, 0.4217], ["O", 0.0288, 0.5671, 0.964], ["Ta", 0.3985, 0.17, 0.9773], ["Ta", 0.6806, 0.588, 0.0784], ["Ta", 0.8706, 0.3507, 0.1784], ["Ta", 0.8737, 0.9628, 0.2931], ["O", 0.6721, 0.6976, 0.1999], ["Ta", 0.4994, 0.0089, 0.7328], ["O", 0.1707, 0.7099, 0.1078], ["O", 0.2921, 0.6939, 0.5801], ["O", 0.5612, 0.47, 0.1139], ["O", 0.1014, 0.8876, 0.961], ["O", 0.218, 0.1669, 0.318], ["Ta", 0.9152, 0.7639, 0.5689], ["O", 0.5689, 0.8593, 0.8158], ["Ta", 0.8666, 0.1418, 0.7993], ["O", 0.02, 0.558, 0.3712]]}, "run_times": ["r²SCAN and HSE06 on the channel's crystal in our DFT code (4 atoms): 11 s on 16 vCPUs (Intel Xeon).", "melt, quench and vibrations of the glass with PET-MAD, 6 runs (102 atoms): 1,970 to 2,643 s each on 4 vCPUs (AMD EPYC).", "r²SCAN relaxation of the glass in our DFT code, 6 runs (102 atoms): 142 to 890 s each on 16 vCPUs (AMD EPYC, Intel Xeon).", "levels of the glass in our DFT code, once with HSE06 and twice with dielectric-dependent PBE0, 6 runs (102 atoms): 246 to 553 s each on 16 vCPUs (AMD EPYC).", "melt and quench of the insulator on the channel with PET-MAD, 10 runs (279 atoms): 1,236 to 3,667 s each on 16 vCPUs (AMD EPYC).", "r²SCAN relaxation of the stack in our DFT code, 10 runs (369 atoms): 382 to 1,884 s each on 16 vCPUs (AMD EPYC, Intel Xeon)."]}